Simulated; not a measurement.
{"material": "amorphous SiO₂/largely crystalline HfO₂ with an oxide layer of 75% Ca and 25% Zr", "family": "dipole layers between amorphous silica and largely crystalline hafnia", "design": {"dopant": "Ca", "codopant": "Zr", "share": 25}, "added_cations_1e14_per_cm2": {"Ca": 5.44, "Zr": 1.81}, "method": "Learned potentials made this structure. NEP89 quenched the two films, and PET-MAD relaxed them, and then, with every mass set to 25 u, melted the middle of the stack at 5000 K, held it at 3200 K for 4.5 ps, cooled it to 1400 K in 9 ps and then to 100 K, and relaxed it. r²SCAN at 500 eV (PAW, Γ point, dipole correction) then relaxed it for up to 12 steps, towards 0.12 eV/Å. Atoms tagged 0 stayed where the potentials put them, and those tagged 2 moved as one body. The undoped stacks' and crystalline oxides' values were calculated beforehand in the DFT code, with the same PAW files. A threshold shift is the vacuum step of a blank, which is the same stack with a layer of HfO₂, less this stack's.", "check_against_measurements": "This method missed its check: for six elements, differences between mean shifts were 0.32 V off, where 0.25 was allowed and predicting no change gives 0.44. That supports a large change's direction, and not its size. The other quantities are unchecked. No measured shift was compared for Ca. No measured shift was compared for Zr.", "limits": "There is no silicon channel, gate metal or fixed charge, and the layer was put at the interface by hand. The potentials have no explicit long-range electrostatics. PET-MAD's energies favour large dipoles more than r²SCAN's do, so it probably exaggerates differences between layers. The slab's free faces can set its gap. The melt's height is fixed by an assumed volume for each oxide, which the added thickness mostly repeats.", "note": "This is one small glass. Its step scatters from glass to glass by 0.6 to 1.2 V, depending on the layer, so only the mean of many is a prediction. A state's shares are as the DFT code divides it among the atoms, and another division would give other shares.", "zero_of_the_shifts": "The blank only adds HfO₂ to HfO₂, which should shift nothing, yet its vacuum step lies 0.26 ± 0.05 V from that of the stack with no layer, for an unknown cause. So the zero of these shifts is unsure by about that much, and those from the blank were mostly more negative than the measured ones.", "threshold_shift_of_all_cells_V": {"mean": -0.646, "standard_error": 0.07, "cells": 127, "mean_from_the_stack_with_no_layer": -0.382}, "r2SCAN": {"vacuum_step_hafnia_less_silica_eV": -0.691, "slab_gap_eV": 4.173, "highest_filled_state_shares": {"O": 0.94, "Si": 0.01, "Hf": 0.05, "Ca": 0.0, "Zr": 0.0}, "lowest_empty_state_shares": {"O": 0.4, "Si": 0.02, "Hf": 0.15, "Ca": 0.07, "Zr": 0.36}, "threshold_shift_V": -1.131, "largest_force_left_eV_per_angstrom": 0.072, "dopants": {"Ca": {"effective_coordination_number": 4.64, "oxygen_bond_angstrom": 2.331, "share_of_its_oxygens_on_Si": 0.71, "share_of_its_oxygens_on_Hf": 0.38}, "Zr": {"effective_coordination_number": 4.82, "oxygen_bond_angstrom": 2.05, "share_of_its_oxygens_on_Si": 0.7, "share_of_its_oxygens_on_Hf": 0.3}}, "Si_O_Si_bridges": 40, "oxygens_on_one_Si": 16, "O_O_bonds": 0}, "structure_from_the_learned_potentials": {"cell_angstrom": [10.5, 10.5, 29.0], "elements": "O O Si O O O O O O Si Si Si Si O O Si O Si O O O Si Si O O Si O O Si O O O O Si O Si Si O O Si O O O O O O O O Si O O O Si O O O O Si Si Si Si O Si Si O O O O O Si O O Hf O O Hf O Hf Hf O O O Hf Hf O O Hf O Hf O Hf O O O Hf O Hf O O O O O Hf O O O O O O O O O O O O O O O O Hf O O Hf Hf O O O Hf O O Hf Hf O O O Hf O O Hf Hf O Hf Hf Hf Ca Ca Ca O O O Zr O Ca Ca Zr O O O Ca O O O", "tags": "110010010100100011101110111010101001111001101001011001010110000100111010212121212121211122222212111112212222111211112111111211222211222212212122111111111111111111", "positions_angstrom": [[9.918, 6.518, 13.983], [4.448, 8.24, 10.118], [0.344, 5.976, 6.376], [9.718, 9.804, 5.564], [2.967, 2.184, 8.941], [4.152, 6.838, 8.063], [7.251, 0.693, 5.449], [8.452, 5.931, 11.785], [0.529, 8.757, 7.683], [6.239, 0.785, 11.02], [0.458, 9.596, 9.055], [3.5, 6.407, 6.636], [2.051, 5.489, 12.474], [6.832, 5.11, 6.926], [0.654, 3.058, 8.107], [5.507, 4.121, 6.794], [6.91, 10.197, 9.956], [8.96, 9.838, 13.556], [7.914, 5.696, 9.299], [6.113, 8.684, 8.068], [2.97, 1.33, 12.329], [4.39, 2.814, 9.46], [8.143, 4.739, 10.634], [4.323, 5.068, 6.179], [10.035, 10.225, 12.329], [0.641, 9.084, 11.797], [2.765, 6.44, 11.367], [5.189, 3.599, 8.302], [1.356, 2.035, 9.133], [5.562, 2.706, 5.922], [6.742, 4.07, 11.001], [8.28, 10.356, 7.652], [5.268, 1.624, 10.063], [6.818, 10.139, 8.335], [4.544, 0.043, 5.532], [1.118, 2.124, 15.015], [1.978, 2.544, 12.196], [5.365, 0.048, 12.14], [1.477, 9.404, 10.42], [5.759, 1.071, 6.086], [3.595, 9.379, 7.683], [5.316, 6.092, 11.569], [7.362, 1.52, 11.854], [9.48, 6.137, 7.305], [9.272, 3.684, 10.54], [8.721, 3.647, 7.656], [3.735, 7.748, 5.674], [10.292, 7.702, 11.692], [0.486, 8.895, 6.049], [5.315, 3.848, 13.192], [7.907, 8.746, 13.08], [1.92, 6.02, 6.853], [4.563, 8.34, 8.487], [2.122, 6.112, 13.959], [1.916, 9.595, 5.604], [4.202, 3.876, 10.658], [0.292, 7.362, 5.479], [4.186, 7.249, 11.43], [5.344, 4.446, 11.698], [8.717, 0.44, 6.18], [3.476, 9.358, 6.054], [0.119, 4.393, 5.897], [10.071, 3.192, 6.891], [9.908, 6.295, 12.406], [9.642, 1.796, 6.179], [0.574, 0.648, 8.679], [10.275, 2.474, 15.86], [1.649, 8.938, 13.088], [1.15, 2.344, 10.764], [8.234, 5.179, 7.793], [9.571, 9.235, 9.746], [5.866, 0.78, 7.682], [6.594, 5.879, 22.025], [9.761, 3.3, 19.052], [4.845, 6.992, 21.734], [6.382, 7.037, 18.123], [6.593, 4.506, 23.497], [4.928, 4.366, 19.395], [1.347, 3.215, 23.125], [6.596, 0.614, 19.832], [3.096, 4.506, 23.496], [6.818, 3.41, 18.848], [8.345, 8.466, 23.121], [3.059, 1.55, 17.388], [1.348, 9.721, 21.538], [2.365, 10.244, 17.528], [8.346, 4.569, 19.43], [1.81, 2.377, 18.621], [3.094, 5.879, 22.022], [3.094, 9.756, 23.497], [10.095, 0.632, 22.021], [10.095, 4.509, 23.498], [3.095, 2.065, 23.551], [6.595, 7.315, 23.55], [1.258, 9.926, 19.195], [1.346, 4.47, 21.541], [10.249, 6.982, 18.359], [10.121, 5.657, 19.948], [4.432, 8.061, 18.531], [4.356, 0.044, 14.711], [6.84, 8.74, 19.026], [8.343, 4.47, 21.542], [8.345, 3.215, 23.124], [6.342, 7.649, 16.288], [10.095, 2.067, 23.549], [3.094, 7.315, 23.547], [4.845, 1.744, 21.734], [10.095, 7.318, 23.549], [4.43, 2.716, 18.414], [2.666, 7.452, 16.218], [4.776, 5.563, 17.736], [8.343, 9.72, 21.537], [10.215, 10.045, 17.72], [10.147, 0.527, 19.984], [9.52, 8.395, 19.456], [3.148, 0.176, 19.912], [8.344, 6.995, 21.733], [3.137, 5.356, 19.82], [4.937, 0.321, 17.641], [6.319, 1.846, 17.658], [1.578, 7.921, 18.921], [6.472, 5.722, 19.9], [9.705, 0.527, 16.084], [6.595, 0.63, 22.024], [2.539, 2.685, 15.657], [10.322, 7.262, 16.406], [10.094, 9.758, 23.49], [1.346, 8.466, 23.121], [4.845, 9.717, 21.54], [1.346, 1.747, 21.734], [8.522, 10.086, 19.201], [1.058, 4.022, 19.391], [4.846, 4.468, 21.539], [6.596, 2.065, 23.55], [6.596, 9.756, 23.496], [4.846, 8.463, 23.123], [1.294, 5.408, 17.946], [8.345, 1.746, 21.733], [3.095, 0.63, 22.025], [2.933, 6.664, 18.08], [1.345, 6.995, 21.732], [5.002, 9.822, 19.438], [10.094, 5.881, 22.025], [4.846, 3.214, 23.123], [8.028, 8.193, 10.802], [8.246, 7.441, 15.151], [4.414, 8.99, 16.246], [1.116, 0.522, 15.212], [8.286, 6.086, 18.01], [0.529, 5.235, 11.978], [3.632, 10.05, 13.028], [9.78, 9.199, 14.849], [9.467, 2.016, 11.858], [6.225, 1.528, 13.905], [1.071, 7.613, 14.909], [4.245, 8.154, 12.735], [8.451, 0.706, 14.294], [7.982, 0.716, 17.398], [4.322, 4.128, 15.127], [0.836, 2.46, 13.4], [5.822, 2.578, 15.934], [2.638, 3.98, 12.56]]}, "structure_after_r2SCAN": {"cell_angstrom": [10.5, 10.5, 29.0], "elements": "O O Si O O O O O O Si Si Si Si O O Si O Si O O O Si Si O O Si O O Si O O O O Si O Si Si O O Si O O O O O O O O Si O O O Si O O O O Si Si Si Si O Si Si O O O O O Si O O Hf O O Hf O Hf Hf O O O Hf Hf O O Hf O Hf O Hf O O O Hf O Hf O O O O O Hf O O O O O O O O O O O O O O O O Hf O O Hf Hf O O O Hf O O Hf Hf O O O Hf O O Hf Hf O Hf Hf Hf Ca Ca Ca O O O Zr O Ca Ca Zr O O O Ca O O O", "tags": "110010010100100011101110111010101001111001101001011001010110000100111010212121212121211122222212111112212222111211112111111211222211222212212122111111111111111111", "positions_angstrom": [[9.871, 6.458, 13.892], [4.435, 8.252, 10.115], [0.344, 5.976, 6.376], [9.718, 9.804, 5.564], [2.957, 2.173, 8.904], [4.152, 6.838, 8.063], [7.251, 0.693, 5.449], [8.402, 5.848, 11.76], [0.529, 8.757, 7.683], [6.18, 0.764, 10.997], [0.458, 9.596, 9.055], [3.5, 6.407, 6.636], [2.011, 5.481, 12.407], [6.832, 5.11, 6.926], [0.654, 3.058, 8.107], [5.507, 4.121, 6.794], [6.903, 10.19, 9.952], [8.815, 9.774, 13.456], [7.9, 5.702, 9.289], [6.113, 8.684, 8.068], [2.897, 1.341, 12.276], [4.367, 2.808, 9.44], [8.087, 4.691, 10.596], [4.323, 5.068, 6.179], [9.917, 10.189, 12.26], [0.522, 9.055, 11.717], [2.751, 6.413, 11.298], [5.189, 3.599, 8.302], [1.352, 2.033, 9.119], [5.562, 2.706, 5.922], [6.671, 4.048, 10.927], [8.28, 10.356, 7.652], [5.22, 1.6, 10.03], [6.818, 10.139, 8.335], [4.544, 0.043, 5.532], [0.979, 2.087, 14.924], [1.91, 2.557, 12.159], [5.28, 0.018, 12.085], [1.463, 9.379, 10.401], [5.759, 1.071, 6.086], [3.595, 9.379, 7.683], [5.302, 6.099, 11.522], [7.278, 1.534, 11.827], [9.48, 6.137, 7.305], [9.199, 3.623, 10.465], [8.721, 3.647, 7.656], [3.735, 7.748, 5.674], [10.215, 7.645, 11.599], [0.486, 8.895, 6.049], [5.272, 3.881, 13.153], [7.801, 8.665, 12.941], [1.92, 6.02, 6.853], [4.563, 8.34, 8.487], [2.056, 6.121, 13.876], [1.916, 9.595, 5.604], [4.148, 3.872, 10.631], [0.292, 7.362, 5.479], [4.156, 7.243, 11.409], [5.299, 4.453, 11.655], [8.717, 0.44, 6.18], [3.476, 9.358, 6.054], [0.119, 4.393, 5.897], [10.071, 3.192, 6.891], [9.871, 6.235, 12.323], [9.642, 1.796, 6.179], [0.574, 0.648, 8.679], [10.132, 2.433, 15.761], [1.53, 8.908, 13.011], [1.109, 2.369, 10.723], [8.234, 5.179, 7.793], [9.574, 9.241, 9.756], [5.866, 0.78, 7.682], [6.429, 5.873, 21.858], [9.604, 3.302, 18.889], [4.68, 6.986, 21.566], [6.228, 7.01, 17.969], [6.428, 4.5, 23.33], [4.773, 4.341, 19.239], [1.182, 3.209, 22.958], [6.426, 0.597, 19.666], [2.931, 4.5, 23.328], [6.669, 3.414, 18.689], [8.181, 8.46, 22.953], [2.928, 1.502, 17.288], [1.183, 9.715, 21.371], [2.167, 10.23, 17.383], [8.195, 4.567, 19.266], [1.678, 2.401, 18.47], [2.929, 5.873, 21.855], [2.93, 9.75, 23.33], [9.93, 0.626, 21.854], [9.93, 4.503, 23.33], [2.931, 2.059, 23.384], [6.431, 7.309, 23.382], [1.075, 9.883, 19.051], [1.182, 4.464, 21.374], [10.105, 6.976, 18.221], [9.963, 5.65, 19.79], [4.298, 8.025, 18.374], [4.19, 0.05, 14.616], [6.697, 8.716, 18.858], [8.179, 4.464, 21.375], [8.181, 3.209, 22.957], [6.212, 7.593, 16.129], [9.93, 2.061, 23.382], [2.93, 7.309, 23.38], [4.68, 1.738, 21.567], [9.93, 7.312, 23.381], [4.301, 2.649, 18.342], [2.542, 7.466, 16.095], [4.615, 5.51, 17.554], [8.179, 9.714, 21.37], [10.047, 9.975, 17.567], [9.976, 0.533, 19.816], [9.423, 8.4, 19.345], [2.991, 0.161, 19.737], [8.18, 6.989, 21.566], [2.985, 5.349, 19.66], [4.788, 0.272, 17.489], [6.172, 1.81, 17.564], [1.446, 7.893, 18.774], [6.303, 5.718, 19.734], [9.548, 0.484, 15.955], [6.43, 0.624, 21.857], [2.402, 2.633, 15.562], [10.179, 7.246, 16.279], [9.93, 9.752, 23.323], [1.182, 8.459, 22.954], [4.68, 9.711, 21.372], [1.182, 1.741, 21.567], [8.365, 10.056, 19.057], [0.898, 4.019, 19.228], [4.681, 4.462, 21.372], [6.431, 2.059, 23.383], [6.431, 9.75, 23.328], [4.681, 8.457, 22.956], [1.141, 5.398, 17.782], [8.18, 1.74, 21.566], [2.93, 0.624, 21.858], [2.783, 6.638, 17.932], [1.18, 6.989, 21.565], [4.843, 9.787, 19.28], [9.929, 5.875, 21.858], [4.681, 3.208, 22.956], [7.978, 8.107, 10.703], [8.126, 7.329, 15.016], [4.316, 8.944, 16.086], [0.946, 0.481, 15.04], [8.138, 6.094, 17.861], [0.505, 5.205, 11.863], [3.512, 10.03, 12.932], [9.637, 9.136, 14.735], [9.398, 1.968, 11.798], [6.084, 1.541, 13.846], [0.952, 7.617, 14.813], [4.173, 8.121, 12.734], [8.279, 0.627, 14.197], [7.829, 0.687, 17.252], [4.167, 4.132, 15.061], [0.729, 2.478, 13.316], [5.668, 2.567, 15.853], [2.598, 3.974, 12.552]]}, "run_times": ["melt and quench of 2 cells with the learned potential PET-MAD, 64 runs (162 atoms): 1,955 to 5,903 s each on 4 vCPUs (AMD EPYC, Intel Xeon).", "r²SCAN relaxation, 127 runs (162 atoms): 81 to 926 s each on 16 vCPUs (AMD EPYC, Intel Xeon).", "HSE06 single point, 4 runs (162 atoms): 489 to 983 s each on 16 vCPUs (AMD EPYC, Intel Xeon)."]}